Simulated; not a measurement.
{"formula": "C10H6Br4Cl2CoN2", "space_group": "P-4b2", "property": "magnetic ground state among collinear orders", "method": {"name": "r²SCAN+rVV10", "program": "dft", "known_error": "On insulators without a U in our tests, it told rightly whether a magnet has a net moment or is an antiferromagnet in 124 of 135, missed measured ordered moments by 0.4 μB on average, and gave an order to 9 of 22 that really have none. Its competing phases and elements may have used one too. Put on one zero, their energies agreed within 0.13 meV per atom in nine of ten, but about one magnetic run in fifty ended in another state."}, "notes": ["The moments are spins alone, and a site's is that within a sphere whose radius is about 0.4 of its atom's shortest bond.", "Without a U, the gap in r²SCAN+rVV10 of a compound with moments on an open d shell can be several times too narrow."], "caution": "Some of these results are doubtful; see the notes after them.", "values": {"magnetic_order": "antiferromagnetic", "kind_of_order_is_decided_in_this_method": true, "net_moment_μB_per_formula_unit": 0.0, "site_moments_μB": {"Co": [2.56, -2.56]}, "list_of_orders": [{"order": "the ground state's order (spins opposed in all of the Co–Co pairs at 3.69 Å and half at 9.70 Å)", "energy_meV_per_magnetic_atom": -26}, {"order": "parallel spins", "energy_meV_per_magnetic_atom": 0}, {"order": "spins opposed in none of the Co–Co pairs at 3.69 Å and all at 9.70 Å", "energy_meV_per_magnetic_atom": 0.1}, {"order": "spins opposed in all of the Co–Co pairs at 3.69 Å and all at 9.70 Å", "energy_meV_per_magnetic_atom": 108}]}, "structure": {"cell": {"a": 13.712, "c": 3.686}, "sites": [["Co", "2c", 0, 0.5, 0], ["C", "4g", 0.2445, 0.7445, 0], ["C", "8i", 0.0908, 0.298, 0.1132], ["C", "8i", 0.1616, 0.2258, 0.1199], ["N", "4g", 0.3886, 0.8886, 0], ["H", "4g", 0.1887, 0.6887, 0], ["H", "8i", 0.0171, 0.2843, 0.2037], ["Br", "8i", 0.1003, 0.8696, 0.7038], ["Cl", "4h", 0.0845, 0.5845, 0.5]], "relaxed_in": "r²SCAN+rVV10", "starting_structure": "a measured one from the Crystallography Open Database"}, "ground_state": {"method": "r²SCAN+rVV10", "program": "dft", "energy_above_hull_meV_per_atom": 264}, "notes_on_the_results": {"notes": ["By their coarse meshes of k-points, the list's energies can be several meV off.", "Spins are opposed in all of the Co–Co pairs at 3.69 Å. The spins form (101) layers 1.8 Å apart, two up and two down.", "This is the lowest state found from 12 collinear starts. The list's distances and energies, per Co, are from rougher runs with fewer k-points, on one structure close to the final one. With the two compared states relaxed and with the full k-points, this state lies 29 meV per Co below parallel spins. The list leaves out further states, from +108 up.", "In its magnetic order, a distortion strains the crystal by up to 0.3% and shifts atoms by up to 0.03 Å, which is averaged out in the structure that is given."]}}